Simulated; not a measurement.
{"formula": "C5H12N8O8", "space_group": "I-4", "property": "band gap under pressure", "method": {"name": "r²SCAN+rVV10, from cells of slightly less and more volume with the shape and atoms relaxed, at 0 K", "program": "dft", "known_error": "In our tests of r²SCAN on nine mostly stiff crystals without moments, the gap's dE/d ln V was on average 1.0 eV from the measured one and its dE/dP 7 meV per GPa, though a soft crystal's error per GPa can be many times that."}, "notes": ["Its molecules, chains or layers are only weakly bound to one another, so the modulus, and any slope per GPa, is rough.", "The remaining notes are on the crystal's structure and ground state.", "In a crystal of molecules, the gap in r²SCAN+rVV10 was typically 35 to 45% narrower than by G₀W₀ in our tests."], "structure": {"cell": {"a": 9.562, "c": 5.993}, "sites": [["C", "2a", 0, 0, 0], ["C", "8g", 0.0188, 0.1265, 0.1557], ["H", "8g", 0.0486, 0.6829, 0.9879], ["H", "8g", 0.0728, 0.8646, 0.2635], ["H", "8g", 0.1099, 0.1118, 0.2628], ["O", "8g", 0.0593, 0.6581, 0.5638], ["O", "8g", 0.2352, 0.2461, 0.5556], ["N", "8g", 0.0337, 0.2599, 0.0438], ["N", "8g", 0.1573, 0.3206, 0.0101]], "relaxed_in": "r²SCAN+rVV10", "starting_structure": "a measured one from the Crystallography Open Database"}, "values": {"gap_slope_with_pressure_meV_per_GPa": -68.8, "gap_slope_with_log_volume_eV": 1.36, "least_direct_gap_slope_with_log_volume_eV": 1.04, "hydrostatic_bulk_modulus_GPa": 19.8}, "ground_state": {"method": "r²SCAN+rVV10", "program": "dft", "energy_above_hull_meV_per_atom": 570, "band_gap_eV": 4.0, "magnetic_order": "none"}, "notes_on_the_results": {"notes": ["With 2% less and more volume (steps of 0.02 in ln V), and the shape and atoms relaxed, the pressure changes by +0.43 and −0.36 GPa, which is a bulk modulus of 19.8 GPa. Each 1% of volume changes a by 0.25% and c by 0.50%.", "The r²SCAN+rVV10 gap changes by −27 meV when squeezed and by +27 meV when stretched, so dE/d ln V is 1.36 eV and dE/dP is −68.8 meV per GPa.", "The least direct gap changes by −21 meV when squeezed and by +20 meV when stretched, so its dE/d ln V is 1.04 eV and its dE/dP is −52.4 meV per GPa.", "The remaining notes are on the crystal's structure and ground state.", "Its volume ends 7% smaller than in the measured structure from which it began. The calculation leaves out thermal and zero-point expansion."]}, "run_times": {"this_property": ["r²SCAN+rVV10 relaxation in a fixed cell, 5 runs (33 atoms, 160 k-points): from 15 s (1 step) to 54 s (8 steps) on 16 vCPUs (Intel Xeon), summing to 2.5 min.", "r²SCAN+rVV10 single point with band energies, 3 runs (33 atoms, 32 k-points, bands at 42 k-points): 10 to 12 s each on 16 vCPUs (Intel Xeon), summing to 32 s.", "Together these used 49 vCPU-minutes."]}}